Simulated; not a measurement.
{"formula": "YFeNiSi2", "space_group": "I-4m2", "property": "orbital make-up of the electronic states", "method": {"name": "r²SCAN, with Löwdin's projections of the states", "program": "our DFT code", "known_error": "In our tests on 61 crystals, our DFT code and VASP agreed within 0.05 eV on a centre and 1 point on a share nine times in ten, but another choice of orbitals often changes a share by 10 to 60% of itself, and typically moves a centre by 0.1 eV, or by 0.3 for an early metal's d and 0.7 for a metal's p."}, "notes": ["Our DFT code projects the states on free atoms' orbitals, made orthogonal by Löwdin's method, and our own script averages over energy, so counts and shares are approximate.", "A shell's centre is the mean energy of the middle 80% of its filled states, over all its element's atoms, and its marks are the means around their 10% and 90% points. Its count includes its share of the bonds, so a formally empty shell has one too.", "Energies are from the Fermi level, and states are counted down to −12 eV, or −17 for Y 4d and Si 3p. A shell may have gaps between its marks, so its centre is a mean and needn't be a level. Weight in a distant band can pull a mark far out, and the centre too.", "Densities of states are of both spins, and are converged to about 5%, except beside narrow peaks and in dips. Those at the Fermi level are averaged over about 0.1 eV, so beside a steep edge they take in its tail.", "The rest of the states lies in shells that aren't named, such as most elements' outer s, or in no orbital, as between the atoms. Most metals' empty p shells aren't projected on, so their neighbours' counts and shares take in part of that weight.", "The d shell of Y is wide enough to take in part of the neighbours' states, so its weight in the filled states and at the Fermi level can be too high.", "The remaining notes are on the crystal's structure and ground state.", "r²SCAN puts the magnetic metals Cr, Fe and Co too low in energy beside many of their compounds, so one that has been made can seem unstable, most of all where that element is among its competing phases.", "r²SCAN can give a metal moments that are too large, or that the real one lacks, and can choose the wrong order."], "structure": {"cell": {"a": 3.969, "c": 9.572}, "sites": [["Y", "2a", 0, 0, 0], ["Fe", "2c", 0, 0.5, 0.25], ["Ni", "2d", 0, 0.5, 0.75], ["Si", "4e", 0, 0, 0.3705]], "relaxed_in": "r²SCAN", "starting_structure": "a calculated one from the Alexandria database"}, "values": {"filled_shells": {"Y 4d": {"electrons_per_atom": 2.2, "centre_eV": -2.8, "lower_mark_eV": -8.0, "upper_mark_eV": -0.4}, "Fe 3d": {"electrons_per_atom": 7.0, "centre_eV": -2.06, "lower_mark_eV": -4.0, "upper_mark_eV": -0.4}, "Ni 3d": {"electrons_per_atom": 8.9, "centre_eV": -2.34, "lower_mark_eV": -3.8, "upper_mark_eV": -1.0}, "Si 3p": {"electrons_per_atom": 3.1, "centre_eV": -3.51, "lower_mark_eV": -6.2, "upper_mark_eV": -1.1}}, "states_at_the_fermi_level_per_eV_per_atom": 0.55, "mean_states_per_eV_per_atom_in_ranges_from_the_fermi_level": {"−1.5 to 0 eV": 0.85, "−0.3 to 0 eV": 0.69, "0 to 0.3 eV": 0.48, "0 to 1.5 eV": 0.42}, "shares_at_the_fermi_level_percent": {"Fe 3d": 38, "Y 4d": 21, "Ni 3d": 16, "Si 3p": 15, "the rest": 9}, "states_at_the_fermi_level_per_eV_per_atom_of_its_element": {"Y 4d": 0.59, "Fe 3d": 1.04, "Ni 3d": 0.45, "Si 3p": 0.21}}, "ground_state": {"method": "r²SCAN", "program": "our DFT code", "energy_above_hull_meV_per_atom": 10, "magnetic_order": "antiferromagnetic"}, "notes_on_the_results": {"notes": ["Within 1.5 eV of the Fermi level the density of states, per eV and atom and averaged over about 0.1 eV, is highest (1.37) at −1.40 eV. Within 1.5 eV of the Fermi level it is lowest (0.35) at +1.20 eV."]}, "run_times": {"this_property": ["Our DFT code, r²SCAN single point with density of states (10 atoms, 448 k-points, 2,352-point k-mesh for the density of states, spin-polarised): 76 s on 16 vCPUs (AMD EPYC)."]}}